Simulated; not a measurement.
{"formula": "Cs2LiTiSb2", "space_group": "Ibam", "property": "refractive index and optical absorption", "method": {"name": "r²SCAN+rVV10 by independent particles, moved to HSE06's gap, without excitons, local fields, phonons or spin–orbit coupling", "program": "dft", "known_error": "We have no test on magnets, and in our tests on 54 other crystals with direct gaps over 1.2 eV, it missed the refractive index measured below the gap by 3% on average."}, "notes": ["In a magnet one shift for all transitions is crude, and those within an ion's own shell, which colour many such crystals, are missing. If p, d or f levels of Sb form a band edge, spin–orbit coupling mixes them, which can brighten a weak or forbidden transition, though not one that parity forbids, and can shrink the spread between polarisations.", "HSE06 can hold up moments and open a false gap in a compound that is really a metal, as many with one d electron or a mixed valence are.", "The onsets share the error of HSE06's gap. In our tests on 44 magnetic insulators of 3d metals, HSE06 missed the measured gap, mostly an edge of absorption, by 0.7 eV on average, and was usually too wide.", "The remaining notes are on the crystal's structure and ground state.", "Without a U, the gap in r²SCAN+rVV10 of a compound with moments on an open d shell can be several times too narrow.", "r²SCAN+rVV10 can choose the wrong magnetic order, or give one to a crystal that really has none."], "structure": {"cell": {"a": 7.011, "b": 17.256, "c": 6.854}, "sites": [["Cs", "8j", 0.2232, 0.1789, 0], ["Li", "4a", 0, 0, 0.25], ["Ti", "4b", 0.5, 0, 0.25], ["Sb", "8j", 0.2287, 0.4157, 0]], "relaxed_in": "r²SCAN+rVV10", "starting_structure": "a guess, made by putting other elements into another crystal's structure, and relaxing or resizing it with learned potentials"}, "values": {"refractive_index_at_long_wavelengths": 2.67, "electronic_permittivity": 7.15, "refractive_index_at_589_nm": 3.36, "refractive_index_at_589_nm_by_polarisation": {"along a": 3.14, "along b": 2.91, "along c": 4.04}, "birefringence_at_long_wavelengths": 0.408, "birefringence_at_589_nm": 1.13, "abbe_number": null, "onset_of_direct_absorption_at_1_per_μm_eV": 1.38, "onset_above_band_gap_eV": 0.04, "onset_of_direct_absorption_at_10_per_μm_eV": 2.12, "direct_absorption_at_589_nm_per_μm": 9.1, "efficiency_of_an_ideal_solar_cell_0.5_μm_thick_by_direct_absorption_percent": 27.6}, "ground_state": {"method": "r²SCAN+rVV10", "program": "dft", "energy_above_hull_meV_per_atom": 0, "magnetic_order": "antiferromagnetic"}, "notes_on_the_results": {"notes": ["Every transition is moved up by 0.66 eV, which makes the least direct gap 1.34 eV, as in HSE06. That is also its band gap.", "The transition across r²SCAN+rVV10's least direct gap is weak: its Kane energy 2|p|²/m is 0.09 eV, as a mean over polarisations (0.00 along a, 0.00 along b and 0.27 along c). The first transition at that point whose mean Kane energy is 1 eV or more lies 2.20 eV higher.", "Some polarisation reaches 1 per μm at 1.34 eV, and at 2.02 eV all of them do, a spread of 0.67 eV. By axis, it is first reached at 1.94 eV along a, 1.99 eV along b and 1.34 eV along c. In between, the strongest absorption falls back to 0.60 per μm, at 1.62 eV.", "Up to 8 eV, the mean ε₂, smoothed by 0.1 eV, has peaks of 6.3 at 2.4 eV and 9.5 at 3.3 eV.", "Light of 589 nm lies above the direct gap, so the index there is the real part of a complex one, which we haven't tested and which can change fast with the wavelength. The mean index doesn't rise from 656 nm to 486, where it is 3.16 and 2.68, so it has no Abbe number.", "The mean indices, the absorption, its onsets and the efficiency are from n and k averaged over the three principal polarisations, whose permittivities are the eigenvalues of the complex tensor. The electronic permittivity is the mean of those eigenvalues in the static limit, and so needn't be the mean index squared. At 589 nm the three polarisations have indices of 2.91, 3.13 and 4.04, and coefficients 4πk/λ of 2.1, 2.4 and 23 per μm. Where the polarisations differ much, a real film or powder can be far from their mean, depending on its grains' size and orientation.", "Sunlight (AM1.5G) offers 35.0 mA/cm² above the band gap of 1.34 eV, of which a film 500 nm thick on a mirror, with no reflection at its front, absorbs 28.8. With only the radiative loss of a perfect absorber with that gap, a film's efficiency would be 27.6%."]}, "run_times": {"this_property": ["HSE06 single point with band energies (24 atoms, 15 k-points, bands at 6 k-points, spin-polarised): 2.1 min on 32 vCPUs (Intel Xeon).", "r²SCAN+rVV10 single point with independent-particle optics (24 atoms, 64 k-points, 16-point k-mesh for the optics, 287 bands, k·p interpolation between the k-points, spin-polarised): 3.3 min on 16 vCPUs (Intel Xeon).", "r²SCAN+rVV10 single point with independent-particle optics (24 atoms, 64 k-points, 1 k-point for the optics, 60 empty bands, spin-polarised): 1.9 min on 16 vCPUs (Intel Xeon).", "Together these used 2.5 vCPU-hours."]}}